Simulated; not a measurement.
{"formula": "AgRhO2", "space_group": "P6_3/mmc", "property": "orbital make-up of the electronic states", "method": {"name": "r²SCAN, with Löwdin's projections of the states", "program": "our DFT code", "known_error": "In our tests on 61 crystals, our DFT code and VASP agreed within 0.05 eV on a centre and 1 point on a share nine times in ten, but another choice of orbitals often changes a share by 10 to 60% of itself, and typically moves a centre by 0.1 eV, or by 0.3 for an early metal's d and 0.7 for a metal's p."}, "notes": ["Our DFT code projects the states on free atoms' orbitals, made orthogonal by Löwdin's method, and our own script averages over energy, so counts and shares are approximate.", "A shell's centre is the mean energy of the middle 80% of its filled states, over all its element's atoms, and its marks are the means around their 10% and 90% points. Its count includes its share of the bonds, so a formally empty shell has one too.", "What a shell has below the lowest energy that is counted, as in the 2s bands of N, O and F, is left out, so its count can be short.", "Energies are from the valence-band top, and states are counted down to −12 eV. A shell may have gaps between its marks, so its centre is a mean and needn't be a level. Weight in a distant band can pull a mark far out, and the centre too.", "The shares of the highest filled and the lowest empty state are means over any states that are degenerate with them. Those within 0.3 eV can differ, since a flatter band nearby can outweigh that state.", "The remaining notes are on the crystal's structure and ground state.", "r²SCAN puts Cu's and Ag's filled d levels too high, so such a compound's gap is typically 0.8 to 1.5 eV too narrow, and can close."], "caution": "Some of these results are doubtful; see the notes after them.", "structure": {"cell": {"a": 3.075, "c": 12.457}, "sites": [["Ag", "2c", "1/3", "2/3", 0.25], ["Rh", "2a", 0, 0, 0], ["O", "4f", "1/3", "2/3", 0.0811]], "relaxed_in": "r²SCAN", "starting_structure": "a calculated one from the Alexandria database"}, "values": {"filled_shells": {"Ag 4d": {"electrons_per_atom": 9.7, "centre_eV": -3.83, "lower_mark_eV": -5.5, "upper_mark_eV": -2.5}, "Rh 4d": {"electrons_per_atom": 7.3, "centre_eV": -2.29, "lower_mark_eV": -6.6, "upper_mark_eV": -0.3}, "O 2p": {"electrons_per_atom": 4.9, "centre_eV": -4.89, "lower_mark_eV": -7.0, "upper_mark_eV": -1.4}}, "shares_within_0.3_eV_of_the_valence_band_top_percent": {"Rh 4d": 61, "O 2p": 29, "Ag 4d": 5, "the rest": 5}, "shares_within_0.3_eV_of_the_conduction_band_bottom_percent": {"Rh 4d": 42, "O 2p": 10, "Ag 4d": 8, "the rest": 41}, "shares_of_the_highest_filled_state_percent": {"Rh 4d": 53, "O 2p": 29, "Ag 4d": 13, "the rest": 5}, "shares_of_the_lowest_empty_state_percent": {"Rh 4d": 44, "Ag 4d": 8, "O 2p": 6, "the rest": 43}}, "ground_state": {"method": "r²SCAN", "program": "our DFT code", "energy_above_hull_meV_per_atom": 0, "magnetic_order": "none"}, "notes_on_the_results": {"notes": ["The rest of the states lies in shells that aren't named, such as most elements' outer s, or in no orbital, as between the atoms. At the conduction-band bottom it is so large that the named shells are a poor description. Most metals' empty p shells aren't projected on, so their neighbours' counts and shares take in part of that weight."]}, "run_times": {"this_property": ["Our DFT code, r²SCAN single point with density of states (8 atoms, 363 k-points, 2,205-point k-mesh for the density of states): 14 s on 4 vCPUs (AMD EPYC)."]}}